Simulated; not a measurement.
{"formula": "EuBiO2F", "space_group": "P2_1/m", "property": "plasma frequency and Fermi velocity", "method": {"name": "r²SCAN", "program": "The DFT code and BoltzTraP2 26.3.1", "known_error": "In our tests on 28 metals, its plasma frequencies missed the measured ones by 13% in the median and were mostly too high, most of all in the magnets Fe and FeSn, at 1.7 and 2.6 times the measured."}, "notes": ["BoltzTraP2 interpolated the bands from 840 irreducible k-points. The sums over the Fermi surface are at 300 K, without spin–orbit coupling. The plasma frequency is Drude's, unscreened. All electrons are taken to have one mean free path λ, which isn't calculated. Correlations that make electrons heavier are left out.", "These are the figures of the magnetic order that is given, and can change much with that order.", "The remaining notes are on the crystal's structure and ground state.", "r²SCAN puts Eu's filled 4f levels too high, which narrows the gap of a compound of divalent Eu or closes it, and its volume can be 5% too small.", "Without a U, r²SCAN can turn an insulating oxide or halide with moments into a metal.", "r²SCAN can choose the wrong magnetic order in a metal."], "caution": "Some of these results are doubtful; see the notes after them.", "structure": {"cell": {"a": 6.603, "b": 3.95, "c": 8.384, "beta": 122.05}, "sites": [["Eu", "2e", 0.2109, 0.25, 0.4603], ["Bi", "2e", 0.204, 0.25, 0.9525], ["O", "2e", 0.0513, 0.25, 0.6574], ["O", "2e", 0.9775, 0.25, 0.1083], ["F", "2e", 0.5272, 0.25, 0.3889]], "relaxed_in": "r²SCAN", "starting_structure": "a calculated one from the Open Quantum Materials Database"}, "values": {"plasma_frequency_eV": 1.27, "rms_fermi_velocity_1e5_m_per_s": 0.96, "resistivity_times_mean_free_path_1e-16_ohm_m2": 65.8, "lowest_plasma_frequency_eV": 0.5, "highest_plasma_frequency_eV": 2.06, "resistivity_times_mean_free_path_along_best_axis_1e-16_ohm_m2": 36.2, "resistivity_times_mean_free_path_along_worst_axis_1e-16_ohm_m2": 157, "spin_polarisation_of_current_percent": -68}, "ground_state": {"method": "r²SCAN", "program": "dft", "energy_above_hull_meV_per_atom": 95, "magnetic_order": "ferromagnetic", "kind_of_order_is_decided_in_this_method": false}, "notes_on_the_results": {"notes": ["The plasma frequency is 2.06 eV along b, 0.57 at 13° from a and 0.50 at 13° from the normal to the ab plane, with a root mean square of 1.27.", "The resistivity times λ is 36.2 × 10⁻¹⁶ Ω m² along b, 86.2 at 8° from the normal to the ab plane and 157 at 8° from a, with a harmonic mean of 65.8.", "The mean plasma frequency is 0.50 eV for the majority spin and 1.16 eV for the minority spin, which add in squares. In these sums the two spins have 1.18 and 0.04 states per eV and atom, with root-mean-square velocities of 0.39 and 4.84 × 10⁵ m/s. With one relaxation time, the current's spin polarisation is 68%, in favour of the minority spin.", "Its free electrons move almost only along one direction. Such a metal often opens a gap by a Peierls distortion, which needs a larger cell or less symmetry than the relaxation allows.", "The remaining notes are on the crystal's structure and ground state.", "The magnetic order is undecided, since the lowest states are too close to rank with confidence."]}, "run_times": {"this_property": ["r²SCAN single point with band energies, 5 runs (10 atoms, 480 k-points, spin-polarised): from 26 s (bands at 121 k-points) to 1.7 min (bands at 840 k-points) on 16 vCPUs (Intel Xeon), summing to 4.5 min.", "BoltzTraP2, band interpolation and Boltzmann transport, 3 runs (10 atoms, 12 bands): from 5 s (121 irreducible k-points) to 6 s (840 irreducible k-points) on 4 vCPUs (AMD EPYC), summing to 17 s.", "Together these used 73 vCPU-minutes."]}}